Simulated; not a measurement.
{"formula": "Ni2RhSb6", "space_group": "P-31m", "property": "relaxed structure and formation energy", "method": {"name": "r²SCAN", "program": "dft", "known_error": "On compounds other than oxides and halides in our tests, it missed measured formation enthalpies by 0.06 eV per atom and volumes by 1.6% on average. Its competing phases and elements may have used any of our builds. Put on one zero, their energies agreed within 0.13 meV per atom in nine of ten, but about one magnetic run in fifty ended in another state."}, "notes": ["A learned potential took the relaxation's first steps, and DFT finished it. No distortion of lower symmetry was looked for, except any that an order of spins or orbitals brings, so the crystal may be unstable against one.", "The values with spin–orbit coupling rest on a further run, with no atom moved. All the others leave it out.", "The hull is built from a list of measured and predicted phases of these elements, in the same method. Most of those were relaxed by a learned potential and then loosely by DFT, which in a few left the potential's cell as it was.", "In our tests the cohesive energies of 22 transition metals missed by 0.4 eV per atom on average, and a compound carries its elements' errors in proportion.", "The states at the Fermi level are averaged over about 0.1 eV.", "The formation energy is relative to ferromagnetic fcc Ni, fcc Rh and rhombohedral Sb.", "Our list of phases has no other structure of this formula, so none was compared."], "values": {"formation_energy_eV_per_atom": -0.264, "energy_above_hull_meV_per_atom": 54, "cohesive_energy_eV_per_atom": 3.6, "band_gap_eV": 0.0, "states_at_fermi_level_per_eV_per_atom": 0.28, "unenhanced_sommerfeld_coefficient_mJ_per_K2_per_mol_of_atoms": 0.67, "density_g_per_cm3": 8.15, "volume_Å3_per_atom": 21.53, "magnetic_order": "none", "formation_energy_with_spin_orbit_eV_per_atom": -0.261, "band_gap_with_spin_orbit_eV": 0.0, "states_at_fermi_level_with_spin_orbit_per_eV_per_atom": 0.28, "dimensions_of_bonding": 3, "is_polar": false, "nearest_neighbours_Å": {"Ni–Sb": 2.53, "Rh–Sb": 2.65}, "neighbours": {"Ni": "6 Sb at 2.53 Å [octahedron, angles 81 to 95°]", "Rh": "6 Sb at 2.65 Å [octahedron, angles 79 to 101°]", "Sb": "2 Ni at 2.53 Å, 1 Rh at 2.65 Å and 1 Sb at 3.08 Å"}, "shortest_distances_of_other_pairs_Å": {"Ni–Ni": 3.85}, "lowest_mixture_of_other_formulas": [{"formula": "RhSb3", "space_group": "Im-3", "share_of_atoms": 0.444, "formation_energy_eV_per_atom": -0.443, "structure_is_from": "the Materials Project"}, {"formula": "NiSb2", "space_group": "Pnnm", "share_of_atoms": 0.333, "formation_energy_eV_per_atom": -0.193, "structure_is_from": "the Materials Project"}, {"formula": "NiSb", "space_group": "P6_3/mmc", "share_of_atoms": 0.222, "formation_energy_eV_per_atom": -0.255, "structure_is_from": "the Materials Project"}], "energy_above_that_mixture_meV_per_atom": 54}, "structure": {"cell": {"a": 6.671, "c": 5.028}, "sites": [["Ni", "2c", "1/3", "2/3", 0], ["Rh", "1b", 0, 0, 0.5], ["Sb", "6k", 0.3541, 0, 0.2622]], "relaxed_in": "r²SCAN", "before_relaxation": {"source": "a calculated one from the Alexandria database", "space_group": "P-31m", "cell": {"a": 6.724, "c": 5.051}, "sites": [["Ni", "2c", "1/3", "2/3", 0], ["Rh", "1b", 0, 0, 0.5], ["Sb", "6k", 0.3537, 0, 0.2621]]}}, "notes_on_the_results": {"notes": ["No lower state came from starting with parallel spins."]}, "run_times": {"relaxation_and_ground_state": ["The learned potential PET-OMat, first guess at the structure, which DFT may not use (9 atoms): 8 s on 4 vCPUs (Intel Xeon).", "r²SCAN single point, 5 runs (9 atoms): from 9 s (162 k-points, light settings) to 22 s (640 k-points) on 4 vCPUs (AMD EPYC), summing to 77 s.", "r²SCAN relaxation (9 atoms, 252 k-points, 7 steps): 13 s on 16 vCPUs (AMD EPYC).", "r²SCAN single point with band energies (9 atoms, 288 k-points, bands at 157 k-points): 10 s on 16 vCPUs (AMD EPYC).", "r²SCAN single point with density of states (9 atoms, 96 k-points, 768-point k-mesh for the density of states): 18 s on 4 vCPUs (AMD EPYC).", "r²SCAN+SOC single point with density of states (9 atoms, 96 k-points, 768-point k-mesh for the density of states): 19 s on 16 vCPUs (AMD EPYC).", "Together these used 18 vCPU-minutes."]}}